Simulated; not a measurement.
{"film": "amorphous In–Ga oxide (In:Ga = 3:1)", "defect": "one added H", "series": "Added H atoms in amorphous In–Ga oxide (In:Ga = 3:1), from site to site", "method": "Plane-wave PAW DFT in our DFT code, at the one k-point (¼, ¼, ¼) and at the film's own fixed lattice. r²SCAN found the structures, with the middle of a smooth cutoff at 330 eV in the searches and then at 540 eV. HSE06, DD-PBE0 and HISS are single points at those structures, at 510 eV. DD-PBE0 has 1/ε∞ = 0.255 of exact exchange, by the film's calculated ε∞, and HISS is a double range-separated hybrid. An even number of electrons was relaxed without spin, and then tested for a lower magnetic state in r²SCAN, but in the hybrids only at saddles with a narrow gap. \"HSE06, relaxed\" is no single point, but has each structure converged again in HSE06. At each charge DFT relaxed starting structures about the site, and for a full shell that stayed there a learned potential proposed more. The lowest form at the site was taken, which needn't be the lowest in the cell. Where hops were searched, it then settled, step by step, into any lower minimum that it reaches with its electrons kept, either over less than 0.2 eV or, if that minimum is no hop away, by a way no higher than its lowest hop. Values are for the settled form unless they say otherwise. H was searched throughout one sphere, of radius 3.5 Å about an O, so its forms lie at different places. At +1 it's a hydroxyl. At −1 it was searched as H⁻ on metal, and separately as a hydroxyl beside two electrons that metals trap within 4.2 Å of the H, and a level takes the lower of those in each method unless it says otherwise. That second search mostly began by drawing two metals together as the O between them made way. It had no learned potential, hops or settling, so how fast its form arises is unknown, and charge 0 wasn't started from it. A hop moves an O or H by over 1.5 Å to another site, or changes what an H is bonded to. It keeps any trapped electrons at every minimum and saddle on its way, and in r²SCAN has a barrier back of at least 0.15 eV. Its barrier is r²SCAN's highest saddle over the start, with no zero-point energy or correction for images. Where it has several, those within 0.1 eV of that one were tested too, and some lower ones, as where its prefactor is large. Its rate adds the waiting time over any of them that lengthens the wait by a quarter or more in some method. An untested one may still be the slowest. A rate is along that one way, and counts no time in any minimum but the start. A hop's end may fall further. A single hop may be undone, so these aren't the activation energies of diffusion. Climbing-image nudged elastic bands (NEBs) ran towards the likeliest neighbouring minima. A saddle was sought at each hump, and any that converged was relaxed down both sides, until saddles, or NEBs with no hump, joined the two ends, or a few rounds had run. The lowest hops found are given, with each sort of end in turn. Rates are from harmonic transition-state theory with quantum modes and no thermal expansion, times Skodje and Truhlar's tunnelling factor for a parabolic barrier. A prefactor is one saddle's rate divided by exp(−barrier/kT), so it includes the zero-point energy, which the barrier leaves out. Every method's rate has r²SCAN's prefactor, in which any other mode within 15 cm⁻¹ of zero counts as 15. The modes are the whole cell's, at the lower cutoff. Structures and charges are r²SCAN's. In, Ga and Zn count as bonded to O within 2.65, 2.35 and 2.5 Å, and to H within 2.45, 2.2 and 2.25. A bond to O is broken or made if it passes that by 0.15 Å on both sides. Coordinates are in Å from the O, the vacant site, the H or the middle of two H.", "film's_making": "The film is modelled by 8 cubic, periodic and stoichiometric cells of 180 atoms, with no surface and no hydrogen of their own. A learned potential cooled each from a melt, at 10 K/ps from 1,900 to 700 K, at no pressure. r²SCAN relaxed the cells to zero pressure, though a cube keeps a shear stress of about 1 GPa, and aged them: it put a vacancy (neutral, and +2) or a proton at each O, or a hydride beside each metal atom, relaxed, undid that and relaxed again, and kept any form that was over 0.04 eV lower with no O–O or metal–metal bond. A wider search can still find lower ones. A sputtered or ALD film isn't made so, and its structure may differ.", "known_errors": "At 34 sites r²SCAN's search was repeated with twice the effort and another seed. Of their 50 lowest barriers, 37 stayed within 0.05 eV. The rest moved by a median of 24%, and three several-fold, mostly as the defect began in another form. At the full cutoff and with opposite finite differences, 12 hops' r²SCAN prefactors moved by 0.08 of a decade (root mean square; 20%), but the harmonic approximation itself wasn't tested. Converged again in cells eight times as large, in r²SCAN at the lower cutoff, 61 barriers moved by 0.10 eV (root mean square; 12% of their mean), and most where the defect rearranges the film widely. Nine more had saddles whose filled level lay over r²SCAN's conduction edge or within 0.3 eV of it, and at least four of those ionised. Even with their electrons kept at the defect, the nine fell by 25% on average (17% in HSE06 at those structures), and two by over 75%. At the same structures, 31 r²SCAN barriers differed in VASP by 0.05 eV (root mean square; 6%). Against the RPA at the same structures, 36 barriers of defects with H were on average 12% lower in r²SCAN, and 7 to 8% in HSE06 and DD-PBE0, while HISS's scattered by 12%. For 24 of bare vacancies, the root mean square difference was 5% in HSE06 and DD-PBE0, 10% in r²SCAN and 14% in HISS. ", "lab_check": "We found no measurement of single hops in a film, or of H⁻'s, so only H⁺'s long-range diffusion was tested. For H⁺ in crystalline In₂O₃, HSE06's diffusivity at 450 °C was 6 times the measured one, within our bar of 30 times, but its activation energy was 44% (0.21 eV) too high, which misses our bar of 25%. In amorphous InGaZnO₄, HSE06's diffusivity (a geometric mean of eight cells) was off from four measured ones by a factor of 12 (from the logarithms' root mean square), within the bar of 30, being about 12 times too low at 100 °C and 19 times too high at 400. Its activation energy was 54% (0.44 eV) over the slope through those four, which misses the bar of 25%, and the other methods' were 46 to 68% over. The search was widened after the first comparison, in which HSE06 had a factor of 14 and 61%. The four are from one study, by way of a later paper's figure, of films rich in H whose ratio we took to be 1:1:1, and don't lie on one line: deuterium's slope up to 200 °C is 0.89 eV, and H's from 300 °C is 1.29. In crystalline ZnO, where we set no bar as measured slopes disagree, HSE06's diffusivity at 300 °C was about 85 times two measured ones, which traps may lower. Models of films' anneals and transistors' drift that were built on like calculations have missed their tests against measurements.", "cell": {"atoms": "In54 Ga18 O108", "side_Å": 13.35, "film's_density_g/cm³": 6.51}, "site": "cell 3, site 144, an O that was chosen at random, apart from its cell's others", "charges": [{"charge": "+1", "start": {"hydrogen_is": "a hydroxyl", "hydrogen": [{"nearest_O_Å": 1.007, "next_O_Å": 1.71, "between_those_O_Å": 2.68, "nearest_O's_metals": "In at 2.18 Å (5 O), In at 2.25 Å (5 O), In at 2.29 Å (6 O)", "Bader_charge_e": 0.62}]}, "search": "30 relaxations at neighbouring places, 67 NEBs and 82 saddles", "hops": [{"hop": "the proton moves to another O", "saddles_on_the_way": 1, "at_the_highest": "a rearrangement on the way", "H_moves_Å": [1.37], "film's_change": {"furthest_move": "In by 1.51 Å", "move_over_0.5_Å": "6 In and 5 O", "bonds_broken": "7 In–O and 1 Ga–O", "bonds_made": "8 In–O and 1 Ga–O"}, "saddle": {"its_unstable_mode_moves_most": "In", "hydrogen": [{"nearest_O_Å": 0.97, "next_O_Å": 2.33, "between_those_O_Å": 2.75, "nearest_O's_metals": "Ga at 2.03 Å (5 O), Ga at 2.12 Å (5 O)", "Bader_charge_e": 0.57}], "atoms_within_3.5_Å_of_the_moving_H_xyz": "H 0.00 0.00 0.00; O -0.25 -0.92 -0.18; O 1.15 -0.06 2.02; Ga 1.30 -1.34 -1.43; Ga -0.28 -1.41 1.89; O 2.20 0.28 -0.90; O -1.56 -0.15 2.37; O -2.15 1.83 -0.49; O 0.88 2.53 1.04; In -2.36 0.13 -1.64; O 0.31 -0.84 -2.92; In -0.49 3.12 -0.42; In -0.30 1.47 2.83; In 2.77 1.19 1.14; O 0.52 2.44 -2.30; O -3.31 -0.77 0.11", "imaginary_wavenumber_cm⁻¹": 53}, "end": {"hydrogen_is": "a hydroxyl", "hydrogen": [{"nearest_O_Å": 0.975, "next_O_Å": 1.99, "between_those_O_Å": 2.65, "nearest_O's_metals": "Ga at 2.06 Å (5 O), In at 2.23 Å (6 O), Ga at 2.25 Å (5 O)", "Bader_charge_e": 0.6}]}, "end_over_the_start_eV": {"r²SCAN": 0.01, "HSE06": 0.22, "DD-PBE0": 0.22, "HISS": 0.39, "HSE06, relaxed": 0.2}, "barrier_eV": {"r²SCAN": 0.2, "HSE06": 0.39, "DD-PBE0": 0.39, "HISS": 0.57, "HSE06, relaxed": 0.39}, "barrier's_range_across_methods": {"eV": 0.38, "percent_of_their_mean": 97}, "zero-point_change_eV": -0.05, "rates": {"100 °C": {"prefactor_THz": 73.0, "log10_of_the_rate_per_second": {"r²SCAN": 11.2, "HSE06": 8.6, "DD-PBE0": 8.6, "HISS": 6.1, "HSE06, relaxed": 8.7}, "range_in_decades": 5.1, "H's_rate_over_D's": 0.9}, "250 °C": {"prefactor_THz": 70.0, "log10_of_the_rate_per_second": {"r²SCAN": 11.9, "HSE06": 10.1, "DD-PBE0": 10.1, "HISS": 8.3, "HSE06, relaxed": 10.1}, "range_in_decades": 3.6, "H's_rate_over_D's": 0.9}, "400 °C": {"prefactor_THz": 72.0, "log10_of_the_rate_per_second": {"r²SCAN": 12.4, "HSE06": 10.9, "DD-PBE0": 10.9, "HISS": 9.6, "HSE06, relaxed": 11.0}, "range_in_decades": 2.8, "H's_rate_over_D's": 0.9}}}, {"hop": "the proton moves to another O", "saddles_on_the_way": 3, "at_the_highest": "H turns on its O", "H_moves_Å": [3.38], "film's_change": {"furthest_move": "In by 1.46 Å", "move_over_0.5_Å": "2 In and 2 O", "bonds_broken": "4 In–O", "bonds_made": "4 In–O"}, "saddle": {"its_unstable_mode_moves_most": "H", "hydrogen": [{"nearest_O_Å": 0.965, "next_O_Å": 2.29, "between_those_O_Å": 3.08, "nearest_O's_metals": "In at 2.12 Å (5 O), In at 2.14 Å (5 O)", "Bader_charge_e": 0.54}], "atoms_within_3.5_Å_of_the_moving_H_xyz": "H 0.00 0.00 0.00; O -0.13 0.21 -0.93; O -0.60 0.80 2.06; In -1.74 -0.82 1.24; In 1.44 1.66 -1.01; In -0.88 -1.41 -2.08; O 0.09 -1.83 1.95; In 1.35 -0.21 2.40; O 2.64 0.95 0.52; O -1.67 -2.33 -0.29; O 0.50 3.04 0.33; O 1.28 -2.77 -0.55; O -3.10 0.34 0.02", "imaginary_wavenumber_cm⁻¹": 507}, "end": {"hydrogen_is": "a hydroxyl", "hydrogen": [{"nearest_O_Å": 0.994, "next_O_Å": 1.67, "between_those_O_Å": 2.61, "nearest_O's_metals": "Ga at 1.95 Å (4 O), In at 2.34 Å (6 O), In at 2.44 Å (5 O)", "Bader_charge_e": 0.61}]}, "end_over_the_start_eV": {"r²SCAN": 0.1, "HSE06": 0.25, "DD-PBE0": 0.25, "HISS": 0.4, "HSE06, relaxed": 0.24}, "barrier_eV": {"r²SCAN": 0.78, "HSE06": 0.9, "DD-PBE0": 0.9, "HISS": 1.0, "HSE06, relaxed": 0.89}, "barrier's_range_across_methods": {"eV": 0.22, "percent_of_their_mean": 25}, "zero-point_change_eV": -0.04, "rates": {"100 °C": {"prefactor_THz": 94.0, "log10_of_the_rate_per_second": {"r²SCAN": 3.5, "HSE06": 1.8, "DD-PBE0": 1.8, "HISS": 0.5, "HSE06, relaxed": 2.0}, "range_in_decades": 3.0, "H's_rate_over_D's": 1.3}, "250 °C": {"prefactor_THz": 91.0, "log10_of_the_rate_per_second": {"r²SCAN": 6.5, "HSE06": 5.3, "DD-PBE0": 5.3, "HISS": 4.3, "HSE06, relaxed": 5.4}, "range_in_decades": 2.1, "H's_rate_over_D's": 1.3}, "400 °C": {"prefactor_THz": 95.0, "log10_of_the_rate_per_second": {"r²SCAN": 8.1, "HSE06": 7.3, "DD-PBE0": 7.2, "HISS": 6.5, "HSE06, relaxed": 7.3}, "range_in_decades": 1.7, "H's_rate_over_D's": 1.2}}}, {"hop": "the proton moves to another O", "saddles_on_the_way": 2, "H_moves_Å": [1.21], "film's_change": {"furthest_move": "In by 1.45 Å", "move_over_0.5_Å": "2 In and 3 O", "bonds_broken": "4 In–O", "bonds_made": "3 In–O"}, "saddle": {"its_unstable_mode_moves_most": "H", "hydrogen": [{"nearest_O_Å": 1.237, "next_O_Å": 1.26, "between_those_O_Å": 2.44, "nearest_O's_metals": "In at 2.10 Å (5 O), In at 2.12 Å (5 O), In at 2.37 Å (6 O)", "Bader_charge_e": 0.6}], "atoms_within_3.5_Å_of_the_moving_H_xyz": "H 0.00 0.00 0.00; O -0.37 0.80 -0.86; O -0.05 -0.58 1.12; In -2.04 0.42 0.78; O 1.08 -1.89 -0.90; In 1.09 0.93 2.03; O -2.07 -1.34 -0.58; Ga 1.23 -2.01 0.97; In -1.28 -0.35 -2.37; O -0.92 1.85 1.90; In 0.89 2.47 -1.20; O 2.59 -0.60 1.24; O 2.28 1.98 0.27; In -0.81 -3.11 -1.07", "imaginary_wavenumber_cm⁻¹": 1164}, "end": {"hydrogen_is": "a hydroxyl", "hydrogen": [{"nearest_O_Å": 0.985, "next_O_Å": 1.84, "between_those_O_Å": 2.58, "nearest_O's_metals": "Ga at 2.02 Å (5 O), In at 2.16 Å (6 O), In at 2.35 Å (6 O)", "Bader_charge_e": 0.59}]}, "end_over_the_start_eV": {"r²SCAN": 0.3, "HSE06": 0.42, "DD-PBE0": 0.42, "HISS": 0.52, "HSE06, relaxed": 0.42}, "barrier_eV": {"r²SCAN": 0.81, "HSE06": 0.92, "DD-PBE0": 0.93, "HISS": 1.06, "HSE06, relaxed": 0.92}, "barrier's_range_across_methods": {"eV": 0.25, "percent_of_their_mean": 27}, "zero-point_change_eV": -0.12, "rates": {"100 °C": {"prefactor_THz": 450.0, "log10_of_the_rate_per_second": {"r²SCAN": 3.7, "HSE06": 2.2, "DD-PBE0": 2.1, "HISS": 0.3, "HSE06, relaxed": 2.3}, "range_in_decades": 3.4, "H's_rate_over_D's": 5.4}, "250 °C": {"prefactor_THz": 110.0, "log10_of_the_rate_per_second": {"r²SCAN": 6.3, "HSE06": 5.2, "DD-PBE0": 5.1, "HISS": 3.8, "HSE06, relaxed": 5.2}, "range_in_decades": 2.4, "H's_rate_over_D's": 3.0}, "400 °C": {"prefactor_THz": 59.0, "log10_of_the_rate_per_second": {"r²SCAN": 7.7, "HSE06": 6.9, "DD-PBE0": 6.8, "HISS": 5.8, "HSE06, relaxed": 6.9}, "range_in_decades": 1.9, "H's_rate_over_D's": 2.3}}}], "notes": ["It also shifts to and from a neighbouring place, over less than 0.2 eV and with too low a barrier back to count as a hop."]}, {"charge": "−1", "start": {"hydrogen_is": "H on metal", "hydrogen": [{"nearest_O_Å": 2.518, "its_metals": "In at 1.89 Å (5 O), In at 2.04 Å (5 O)", "Bader_charge_e": -0.46}]}, "search": "22 relaxations at neighbouring places, 12 NEBs and 20 saddles", "ionising": "It can give electrons to the conduction band, as it becomes a hydroxyl. In r²SCAN the lowest such way found has its top 1.02 eV over the start. That is only an upper bound, and has no rate, since the band lies well over its true edge at this k-point.", "hops": [{"hop": "H moves among the metals", "saddles_on_the_way": 1, "H_moves_Å": [3.06], "film's_change": {"furthest_move": "Ga by 0.33 Å"}, "saddle": {"its_unstable_mode_moves_most": "H", "hydrogen": [{"nearest_O_Å": 2.373, "its_metals": "Ga at 1.62 Å (4 O)", "Bader_charge_e": -0.43}], "atoms_within_3.5_Å_of_the_moving_H_xyz": "H 0.00 0.00 0.00; Ga 0.30 -1.56 0.33; O -0.32 2.26 -0.66; O -1.62 -1.86 0.13; O 1.61 -0.93 1.68; Ga -2.07 1.61 -0.78; O 1.35 -2.28 -1.09; In 0.73 2.69 1.18; In -2.35 -0.45 1.93; O -2.10 0.63 -2.34; In 3.18 -0.36 0.37; O -3.15 0.67 0.37; O 2.68 1.74 0.98; In -2.22 -1.48 -2.03", "imaginary_wavenumber_cm⁻¹": 100}, "end": {"hydrogen_is": "H on metal", "hydrogen": [{"nearest_O_Å": 2.438, "its_metals": "Ga at 1.81 Å (4 O), In at 1.94 Å (5 O)", "Bader_charge_e": -0.45}]}, "end_over_the_start_eV": {"r²SCAN": 0.43, "HSE06": 0.44, "DD-PBE0": 0.44, "HISS": 0.51, "HSE06, relaxed": 0.44}, "barrier_eV": {"r²SCAN": 0.72, "HSE06": 0.76, "DD-PBE0": 0.76, "HISS": 0.82, "HSE06, relaxed": 0.76}, "barrier's_range_across_methods": {"eV": 0.11, "percent_of_their_mean": 14}, "zero-point_change_eV": -0.03, "rates": {"100 °C": {"prefactor_THz": 17.0, "log10_of_the_rate_per_second": {"r²SCAN": 3.5, "HSE06": 3.0, "DD-PBE0": 3.0, "HISS": 2.1, "HSE06, relaxed": 3.0}, "range_in_decades": 1.4, "H's_rate_over_D's": 1.0}, "250 °C": {"prefactor_THz": 17.0, "log10_of_the_rate_per_second": {"r²SCAN": 6.3, "HSE06": 5.9, "DD-PBE0": 5.9, "HISS": 5.3, "HSE06, relaxed": 5.9}, "range_in_decades": 1.0, "H's_rate_over_D's": 1.0}, "400 °C": {"prefactor_THz": 17.0, "log10_of_the_rate_per_second": {"r²SCAN": 7.9, "HSE06": 7.6, "DD-PBE0": 7.5, "HISS": 7.1, "HSE06, relaxed": 7.6}, "range_in_decades": 0.8, "H's_rate_over_D's": 1.0}}}, {"hop": "H moves among the metals", "saddles_on_the_way": 1, "H_moves_Å": [2.78], "film's_change": {"furthest_move": "O by 0.85 Å", "move_over_0.5_Å": "1 O and 1 In", "bonds_broken": "3 In–O", "bonds_made": "3 In–O"}, "saddle": {"its_unstable_mode_moves_most": "H", "hydrogen": [{"nearest_O_Å": 2.39, "its_metals": "Ga at 1.99 Å (4 O), In at 2.27 Å (6 O)", "Bader_charge_e": -0.5}], "atoms_within_3.5_Å_of_the_moving_H_xyz": "H 0.00 0.00 0.00; Ga 0.20 -0.79 -1.81; In -2.11 -0.46 0.71; O -1.08 -1.91 -0.96; O -0.53 0.83 -2.27; O 1.85 1.77 0.26; In 0.15 2.15 1.43; O -0.87 -1.63 1.90; O 2.07 -0.38 -1.81; O -1.35 1.06 2.35; In 0.78 2.37 -1.55; In -0.07 -3.10 0.56; O -0.62 3.08 -0.24; O -2.97 1.12 -0.32; In 3.19 0.20 -0.12; Ga -0.69 -0.43 3.31", "imaginary_wavenumber_cm⁻¹": 243}, "end": {"hydrogen_is": "H on metal", "hydrogen": [{"nearest_O_Å": 2.534, "its_metals": "In at 1.96 Å (5 O), In at 2.00 Å (6 O)", "Bader_charge_e": -0.47}]}, "end_over_the_start_eV": {"r²SCAN": 0.69, "HSE06": 0.69, "DD-PBE0": 0.7, "HISS": 0.74, "HSE06, relaxed": 0.67}, "barrier_eV": {"r²SCAN": 0.91, "HSE06": 0.94, "DD-PBE0": 0.95, "HISS": 1.06, "HSE06, relaxed": 0.92}, "barrier's_range_across_methods": {"eV": 0.14, "percent_of_their_mean": 15}, "zero-point_change_eV": -0.06, "rates": {"100 °C": {"prefactor_THz": 43.0, "log10_of_the_rate_per_second": {"r²SCAN": 1.3, "HSE06": 0.9, "DD-PBE0": 0.8, "HISS": -0.6, "HSE06, relaxed": 1.3}, "range_in_decades": 1.9, "H's_rate_over_D's": 1.5}, "250 °C": {"prefactor_THz": 30.0, "log10_of_the_rate_per_second": {"r²SCAN": 4.7, "HSE06": 4.4, "DD-PBE0": 4.3, "HISS": 3.3, "HSE06, relaxed": 4.7}, "range_in_decades": 1.4, "H's_rate_over_D's": 1.3}, "400 °C": {"prefactor_THz": 26.0, "log10_of_the_rate_per_second": {"r²SCAN": 6.6, "HSE06": 6.3, "DD-PBE0": 6.3, "HISS": 5.5, "HSE06, relaxed": 6.6}, "range_in_decades": 1.1, "H's_rate_over_D's": 1.3}}}]}], "note_on_the_runs": "A run of rough relaxations has up to four, with the time of all and the steps of the longest.", "run_times": ["rough r²SCAN relaxations of a search, in our DFT code, 10 runs (181 atoms): 122 to 405 s each on 8 vCPUs (AMD EPYC).", "rough r²SCAN bands, with their saddles and descents, in our DFT code, 68 runs (181 atoms): 296 to 4,109 s each on 8 vCPUs (AMD EPYC, Intel Xeon).", "rough r²SCAN relaxations of a search, in our DFT code, 4 runs (181 atoms): 480 to 800 s each on 4 vCPUs (AMD EPYC, Intel Xeon).", "rough r²SCAN bands, with their saddles and descents, in our DFT code, 11 runs (181 atoms): 277 to 2,286 s each on 4 vCPUs (AMD EPYC, Intel Xeon).", "r²SCAN saddle search and single point, in our DFT code, 6 runs (181 atoms): 292 to 557 s each on 8 vCPUs (AMD EPYC, Intel Xeon).", "single points in HSE06, DD-PBE0, HISS, with the search for lower states, in our DFT code, 10 runs (181 atoms): 42 to 60 s each on one H100.", "HSE06 saddle search and single point, in our DFT code, 5 runs (181 atoms): 32 to 45 s each on one H100.", "r²SCAN relaxation and single point, in our DFT code, 5 runs (181 atoms): 233 to 257 s each on 8 vCPUs (AMD EPYC).", "HSE06 relaxation and single point, in our DFT code, 5 runs (181 atoms): 23 to 25 s each on one H100.", "the whole cell's rough r²SCAN force constants, by finite differences, in our DFT code, 7 runs (181 atoms): 213 to 263 s each on one H100."]}